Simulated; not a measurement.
{"formula": "Mg6IrPd2", "space_group": "P-3m1", "property": "orbital make-up of the electronic states", "method": {"name": "r²SCAN, with Löwdin's projections of the states", "program": "our DFT code", "known_error": "In our tests on 61 crystals, our DFT code and VASP agreed within 0.05 eV on a centre and 1 point on a share nine times in ten, but another choice of orbitals often changes a share by 10 to 60% of itself, and typically moves a centre by 0.1 eV, or by 0.3 for an early metal's d and 0.7 for a metal's p."}, "notes": ["Our DFT code projects the states on free atoms' orbitals, made orthogonal by Löwdin's method, and our own script averages over energy, so counts and shares are approximate.", "A shell's centre is the mean energy of the middle 80% of its filled states, over all its element's atoms, and its marks are the means around their 10% and 90% points. Its count includes its share of the bonds, so a formally empty shell has one too.", "Energies are from the Fermi level, and states are counted down to −12 eV. A shell may have gaps between its marks, so its centre is a mean and needn't be a level. Weight in a distant band can pull a mark far out, and the centre too.", "Densities of states are of both spins, and are converged to about 5%, except beside narrow peaks and in dips. Those at the Fermi level are averaged over about 0.1 eV, so beside a steep edge they take in its tail.", "These states are calculated without spin–orbit coupling, which would split Ir 5d."], "caution": "Some of these results are doubtful; see the notes after them.", "values": {"filled_shells": {"Ir 5d": {"electrons_per_atom": 8.8, "centre_eV": -2.12, "lower_mark_eV": -3.7, "upper_mark_eV": -1.2}, "Pd 4d": {"electrons_per_atom": 9.6, "centre_eV": -3.26, "lower_mark_eV": -4.1, "upper_mark_eV": -2.1}}, "states_at_the_fermi_level_per_eV_per_atom": 0.33, "mean_states_per_eV_per_atom_in_ranges_from_the_fermi_level": {"−1.5 to 0 eV": 0.37, "−0.3 to 0 eV": 0.33, "0 to 0.3 eV": 0.34, "0 to 1.5 eV": 0.31}, "shares_at_the_fermi_level_percent": {"Ir 5d": 15, "Pd 4d": 10, "the rest": 75}, "states_at_the_fermi_level_per_eV_per_atom_of_its_element": {"Ir 5d": 0.45, "Pd 4d": 0.15}}, "structure": {"cell": {"a": 4.563, "c": 8.55}, "sites": [["Mg", "2c", 0, 0, 0.2988], ["Mg", "2d", "1/3", "2/3", 0.0852], ["Mg", "2d", "1/3", "2/3", 0.4373], ["Ir", "1a", 0, 0, 0], ["Pd", "2d", "1/3", "2/3", 0.7598]], "relaxed_in": "r²SCAN", "starting_structure": "a calculated one from the Alexandria database"}, "ground_state": {"method": "r²SCAN", "program": "our DFT code", "energy_above_hull_meV_per_atom": 84, "magnetic_order": "none"}, "notes_on_the_results": {"notes": ["Within 1.5 eV of the Fermi level the density of states, per eV and atom and averaged over about 0.1 eV, is highest (0.99) at the lower end of that range. Within 1.5 eV of the Fermi level it is lowest (0.26) at +1.30 eV.", "The rest of the states lies in shells that aren't named, such as most elements' outer s, or in no orbital, as between the atoms. At the Fermi level it is so large that the named shells are a poor description. Most metals' empty p shells aren't projected on, so their neighbours' counts and shares take in part of that weight."]}, "run_times": {"this_property": ["Our DFT code, r²SCAN single point with density of states (9 atoms, 324 k-points, 2,312-point k-mesh for the density of states): 9 s on 16 vCPUs (AMD EPYC)."]}}